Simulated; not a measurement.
{"title": "H* + H* → H₂(g), at the two atoms of one dimer (Ge–H and Ge–H) on Si₀.₅Ge₀.₅(001)-2×1, strained to the lattice of Si (−2.0%)", "sort": "recombinative desorption", "process": "epitaxy on Si₀.₅Ge₀.₅ from the vapour, or its doping, pretreatment or contamination", "equation": "H* + H* → H₂(g)", "surface": "Si₀.₅Ge₀.₅(001)-2×1, strained to the lattice of Si (−2.0%): rows of dimers, eight to a cell. It is clean but for the reacting site. The site is the two atoms of one dimer (Ge and Ge), which each bear H. In the equation, * marks a group on the surface.", "series": [{"series": "recombinative desorption, as the crystal changes (reaction: H* + H* → H₂(g); face: (001)-2×1; cover of the other sites: none; strain: that of growth on Si; at the two atoms of one dimer (Ge–H and Ge–H))", "what_changes": "the crystal", "here": "Si₀.₅Ge₀.₅"}, {"series": "recombinative desorption, as the site's atoms change (reaction: H* + H* → H₂(g); crystal: Si₀.₅Ge₀.₅; face: (001)-2×1; cover of the other sites: none; site: the two atoms of one dimer; strain: that of growth on Si)", "what_changes": "the site's atoms", "here": "at the two atoms of one dimer (Ge–H and Ge–H)"}, {"series": "recombinative desorption, as the reaction changes (crystal: Si₀.₅Ge₀.₅; face: (001)-2×1; cover of the other sites: none; site: the two atoms of one dimer; site's atoms: Ge and Ge; strain: that of growth on Si)", "what_changes": "the reaction", "here": "H* + H* → H₂(g), at the two atoms of one dimer (Ge–H and Ge–H)"}, {"series": "recombinative desorption, as the cover of the other sites changes (reaction: H* + H* → H₂(g); crystal: Si₀.₅Ge₀.₅; face: (001)-2×1; strain: that of growth on Si; at the two atoms of one dimer (Ge–H and Ge–H))", "what_changes": "the cover of the other sites", "here": "none"}, {"series": "recombinative desorption, as the site changes (reaction: H* + H* → H₂(g); crystal: Si₀.₅Ge₀.₅; face: (001)-2×1; cover of the other sites: none; site's atoms: Ge and Ge; strain: that of growth on Si)", "what_changes": "the site", "here": "at the two atoms of one dimer (Ge–H and Ge–H)"}], "method": {"slab": "The slab has 7 atomic layers, and was built, before its strain, at the weighted mean of the r²SCAN+rVV10 lattice constants of Si and Ge. Its atoms are in one fixed random arrangement, apart from the site's, and other arrangements would give other values. Its lowest two layers are held, as is the underside's ending of H. The top's reconstruction and cover were chosen, and weren't tested against others. For this record DFT relaxed all but the 64 held atoms of the slab's 146 (Ge₅₇Si₅₅H₃₄), in a periodic cell of 15.37 by 15.37 Å at 90° (2.36 nm²) that is 25 Å high.", "dft": "Plane-wave PAW DFT in our DFT code, with a cutoff of 510 eV (around which the plane waves fade out), the single k-point (0.25, 0.25), Gaussian smearing of 0.02 eV and a dipole correction. Each gas is one molecule in a box, at the same cutoff. Structures were converged on r²SCAN+rVV10's own forces, to 0.03 eV/Å unless a doubt says otherwise, by our optimiser, in which a learned potential only chooses the next point. Each energy is then a single point with a search for lower electronic states, magnetic ones included. The values in HSE06-D3(BJ), rev-vdW-DF2 and RPBE are such single points on r²SCAN+rVV10's structures, and not those methods' own minima or saddles. RPBE has no dispersion term, so can put a state that dispersion binds, as it does a large adsorbed molecule, far too high.", "search": "Paths were searched with the potential PET-MAD (PET-MAD-S 1.6, learned from r²SCAN without spin), with D3(BJ) added. From 3 choices of reacting atoms it relaxed 190 poses with the bonds half made, tried to climb from 3 of them to saddles, and drove the bonds from 20 other starts, and found 23 paths, repeats included. 3 of the lowest paths were then tried in DFT. The record gives one that runs downhill from the gas if there is one, and otherwise the lowest, preferring those without side reactions. Each saddle has a negative curvature in DFT, and was followed down on both sides. A lower path, or another reaction altogether, may exist.", "zero_point_terms": "They are harmonic, from the vibrations of 8 atoms at and around the reacting bonds, with all the others held. Each is for r²SCAN+rVV10's own states, and needn't suit a method whose value is between others.", "warnings": "The optimiser's points go through the program's interface for dynamics, which can warn of a trajectory's energy whenever the search jumps to an unrelated structure. A real change of electronic state at a given structure shows against its single point, and is then listed as a doubt."}, "known_errors": ["This sort of step missed our check against measurements. Against 6 measured barriers to the desorption of H₂ from Si, Ge and diamond, and of HCl and HBr from Ge, with zero-point terms added and the lowest of our mechanisms for each, r²SCAN+rVV10 was off by 0.33 eV on average (15% of their mean size), and too high in 4. On the same structures the error was 0.34 eV (15%) in HSE06-D3(BJ), 0.43 eV (19%) in rev-vdW-DF2, 0.49 eV (21%) in RPBE. Of 8 differences over 0.3 eV between those cases, r²SCAN+rVV10 had the right sign in 8, and was off by 0.63 eV (39%) on average. Most of the references rest on desorption peaks with an assumed prefactor, and are uncertain by about 15%. The largest misses, on diamond, are each for one mechanism. ", "In 94 random steps of this kind, a second search with two to four times the tries found a path more than 0.1 eV lower, or one with no barrier, in 6, where barriers averaged 1.0 eV. Six slower ones hadn't ended, and neither search can find a mechanism that wasn't among its routes.", "On our structures, mostly of non-metals, VASP's single points repeated 133 of r²SCAN+rVV10's barriers to 0.008 eV on average (1% of their mean size), and 159 reaction energies to 0.012 eV (1%). A finer k-mesh moved such values by under 0.01 eV on average (under 1%), and by 0.17 eV at most.", "Energies are electronic ones, extrapolated to no smearing, with no zero-point, thermal or entropy terms and no spin–orbit coupling. They hold for this slab and coverage, and the slab's size wasn't varied for this case."], "doubts": ["Some of these results are doubtful; see the notes after them."], "reacting_bonds": {"site_and_mechanism": "the two groups join and leave", "bonds_to_form": ["H145–H146"], "bonds_to_break": ["Ge11–H145", "Ge12–H146"], "pairs_that_the_search_drew_together": ["Ge11–H146"]}, "outcome": "One saddle was found on the path.", "values": [{"quantity": "barrier", "definition": "The energy of the saddle less that of the surface before the step. The path itself starts 0.83 eV above the latter, and no barrier between those two was calculated.", "eV": {"r²SCAN+rVV10": 2.0, "HSE06-D3(BJ)": 2.0, "rev-vdW-DF2": 1.73, "RPBE": 1.76}, "agreement": "The slab's 3 methods with dispersion span 0.27 eV, or 14% of r²SCAN+rVV10's value.", "zero_point_term_to_add_eV": {"r²SCAN+rVV10": -0.11}}, {"quantity": "reverse barrier", "definition": "The energy of the saddle less that of the path's end.", "eV": {"r²SCAN+rVV10": 0.85, "HSE06-D3(BJ)": 0.91, "rev-vdW-DF2": 0.98, "RPBE": 1.07}, "agreement": "The slab's 3 methods with dispersion span 0.13 eV, or 15% of r²SCAN+rVV10's value.", "zero_point_term_to_add_eV": {"r²SCAN+rVV10": -0.02}}, {"quantity": "reaction energy", "definition": "The energy of the products apart less that of the surface before the step. It's negative where the step releases energy. The surface after is the lowest of 3 relaxed forms.", "eV": {"r²SCAN+rVV10": 1.22, "HSE06-D3(BJ)": 1.19, "rev-vdW-DF2": 0.81, "RPBE": 0.66}, "agreement": "The slab's 3 methods with dispersion agree on the sign, and span 0.41 eV, or 34% of r²SCAN+rVV10's value. RPBE, without dispersion, has the same sign as r²SCAN+rVV10.", "zero_point_term_to_add_eV": {"r²SCAN+rVV10": -0.14}}, {"quantity": "reaction energy before anything leaves", "definition": "The energy of the path's end less that of the surface before the step.", "eV": {"r²SCAN+rVV10": 1.15, "HSE06-D3(BJ)": 1.08, "rev-vdW-DF2": 0.75, "RPBE": 0.69}, "agreement": "The slab's 3 methods with dispersion agree on the sign, and span 0.40 eV, or 35% of r²SCAN+rVV10's value. RPBE, without dispersion, has the same sign as r²SCAN+rVV10.", "zero_point_term_to_add_eV": {"r²SCAN+rVV10": -0.09}}, {"quantity": "desorption energy of what leaves", "definition": "The energy of the products apart less that of the path's end. It includes the surface's relaxation afterwards, and no barrier to it was searched for.", "eV": {"r²SCAN+rVV10": 0.07, "HSE06-D3(BJ)": 0.11, "rev-vdW-DF2": 0.06, "RPBE": -0.03}, "agreement": "The slab's 3 methods with dispersion agree on the sign, and span 0.05 eV.", "zero_point_term_to_add_eV": {"r²SCAN+rVV10": -0.05}}], "rate_constants": {"about": "log₁₀ of rates in s⁻¹ over one saddle at one site, by harmonic transition-state theory. Each takes its method's energies, and r²SCAN+rVV10's quantum vibrations of the atoms that the zero-point terms cover, with those under 50 cm⁻¹ raised to that. The spread is that of the methods with dispersion. It isn't the whole error, since tunnelling, other paths, anharmonic motion and the other atoms' entropy are left out. None is given where a barrier is too low for the theory, or from a molecule that the method binds by under 3kT. They haven't been checked against measurements, and aren't rates of growth or etching.", "tables": [{"of": "From the surface before the step over the saddle.", "rates": [{"celsius": 400, "log10_per_second": {"r²SCAN+rVV10": -0.7, "HSE06-D3(BJ)": -0.8, "rev-vdW-DF2": 1.2, "RPBE": 1.0}, "spread_in_decades": 2.0}, {"celsius": 600, "log10_per_second": {"r²SCAN+rVV10": 2.6, "HSE06-D3(BJ)": 2.6, "rev-vdW-DF2": 4.1, "RPBE": 3.9}, "spread_in_decades": 1.5}, {"celsius": 800, "log10_per_second": {"r²SCAN+rVV10": 4.7, "HSE06-D3(BJ)": 4.7, "rev-vdW-DF2": 5.9, "RPBE": 5.8}, "spread_in_decades": 1.2}, {"celsius": 1000, "log10_per_second": {"r²SCAN+rVV10": 6.1, "HSE06-D3(BJ)": 6.1, "rev-vdW-DF2": 7.1, "RPBE": 7.0}, "spread_in_decades": 1.0}]}]}, "notes": ["Some of this surface's bare mixed dimers have Si up, as a row's tilts were started alternating. ", "HSE06-D3(BJ)'s values are less sure, since the program warned of the surface before the step, the saddle, the path's end and the surface after the step (dispersion reference change)."], "states": {"about": "All of these are r²SCAN+rVV10's, unless a key names another method. An atom's number is its place in the cell, and a bonded neighbour is any atom within about 1.3 times the sum of the covalent radii, which at a saddle can be a mere contact. Energies count from the surface before the step, with any arriving gas far away. An imaginary wavenumber is from DFT's curvature along a direction that the optimiser's model gave, so its size is a lower limit. Stiff vibrations are the harmonic ones above 1300 cm⁻¹, of the atoms around the reacting bonds alone. Bader's charges are left out where their basins were doubtful, and on a slab with covalent bonds between like atoms, where their signs can mislead. Löwdin's are on another scale, and are too positive by the electrons that their orbitals miss, as their mean shows. A slab's gap and edges are those of the whole thin slab at its k-points, surface states and underside included, so they aren't the material's own. Those points omit Γ, so they can overstate even the slab's gap, and serve only to compare states. Where a molecule has no bound empty level, its LUMO is a state of its box. The dipole is the whole cell's, and is positive where its positive end is on top.", "in_order": [{"state": "the surface before the step", "is": "a minimum", "energy_eV": 0.0, "lengths_Å": {"H145–H146": 3.63, "Ge11–H145": 1.53, "Ge12–H146": 1.54, "Ge11–H146": 3.31}, "stiff_vibrations_per_cm": [2062, 2073], "bonded_neighbours_Å": {"Ge11": "H145 1.53, Si27 2.39, Ge23 2.43, Ge12 2.47", "Ge12": "H146 1.54, Ge24 2.42, Ge28 2.42, Ge11 2.47", "H145": "Ge11 1.53", "H146": "Ge12 1.54"}, "loewdin_charges_e": {"Ge11": 0.09, "Ge12": 0.1, "H145": -0.01, "H146": -0.01, "mean of all atoms": 0.03}, "gap_eV": {"r²SCAN+rVV10": 0.78, "HSE06-D3(BJ)": 1.17}, "band_edges_from_the_vacuum_eV": {"r²SCAN+rVV10": {"highest_filled": -5.22, "lowest_empty": -4.44}, "HSE06-D3(BJ)": {"highest_filled": -5.36, "lowest_empty": -4.2}}, "dipole_e_Å": -0.17}, {"state": "the path's start", "is": "a minimum", "energy_eV": 0.83, "lengths_Å": {"H145–H146": 2.39, "Ge11–H145": 1.76, "Ge12–H146": 1.54, "Ge11–H146": 4.09}, "other_bonds_since_the_reactants": "Ge12–H145 formed, and Ge11–Ge12 parted"}, {"state": "the saddle", "is": "a saddle", "energy_eV": 2.0, "lengths_Å": {"H145–H146": 1.09, "Ge11–H145": 2.0, "Ge12–H146": 1.69, "Ge11–H146": 3.04}, "angles_deg": {"Ge11–H145–H146": 159, "Ge12–H146–H145": 75}, "imaginary_wavenumber_per_cm": 1178, "stiff_vibrations_per_cm": [1325, 1644], "bonded_neighbours_Å": {"Ge11": "Si27 2.44, Ge23 2.49, Ge12 2.69", "Ge12": "H146 1.69, H145 1.76, Ge28 2.42, Ge24 2.42, Ge11 2.69", "H145": "Ge12 1.76", "H146": "Ge12 1.69"}, "loewdin_charges_e": {"Ge11": -0.14, "Ge12": 0.14, "H145": 0.14, "H146": 0.04, "mean of all atoms": 0.03}, "gap_eV": {"r²SCAN+rVV10": 0.79, "HSE06-D3(BJ)": 1.18}, "dipole_e_Å": -0.16}, {"state": "the path's end", "is": "a minimum", "energy_eV": 1.15, "lengths_Å": {"H145–H146": 0.75, "Ge11–H145": 3.79, "Ge12–H146": 2.9, "Ge11–H146": 4.27}, "stiff_vibrations_per_cm": [4353], "bonded_neighbours_Å": {"Ge11": "Si27 2.46, Ge23 2.51, Ge12 2.51", "Ge12": "Ge24 2.40, Ge28 2.41, Ge11 2.51", "H145": "H146 0.75", "H146": "H145 0.75"}, "loewdin_charges_e": {"Ge11": -0.11, "Ge12": 0.22, "H145": 0.05, "H146": 0.04, "mean of all atoms": 0.03}, "gap_eV": {"r²SCAN+rVV10": 0.77, "HSE06-D3(BJ)": 1.16}, "dipole_e_Å": -0.17}, {"state": "the surface after the step", "is": "a minimum", "bonded_neighbours_Å": {"Ge11": "Si27 2.46, Ge23 2.50, Ge12 2.51", "Ge12": "Ge24 2.40, Ge28 2.41, Ge11 2.51"}, "loewdin_charges_e": {"Ge11": -0.11, "Ge12": 0.22, "mean of all atoms": 0.03}, "gap_eV": {"r²SCAN+rVV10": 0.77, "HSE06-D3(BJ)": 1.16}, "band_edges_from_the_vacuum_eV": {"r²SCAN+rVV10": {"highest_filled": -5.24, "lowest_empty": -4.46}, "HSE06-D3(BJ)": {"highest_filled": -5.38, "lowest_empty": -4.22}}, "dipole_e_Å": -0.21}, {"state": "the leaving gas", "is": "a molecule of H₂", "lengths_Å": {"H145–H146": 0.74}, "stiff_vibrations_per_cm": [4429], "bonded_neighbours_Å": {"H145": "H146 0.74", "H146": "H145 0.74"}, "loewdin_charges_e": {"H145": 0.04, "H146": 0.04, "mean of all atoms": 0.04}, "homo_lumo_gap_eV": {"r²SCAN+rVV10": 10.91, "HSE06-D3(BJ)": 11.49}}]}, "structures": {"about": "Positions in Å of the reacting groups and the atoms that hold them, with the vacuum along +z. The slab is periodic in its plane, so two bonded atoms may be printed a cell apart. The minima and saddles are r²SCAN+rVV10's.", "the path's start": "Ge11 7.95 7.83 15.78; Ge12 11.32 7.73 15.30; Ge23 7.79 5.93 14.17; Ge24 11.48 5.63 14.14; Si27 7.84 9.58 14.04; Ge28 11.47 9.76 14.01; H145 9.71 7.75 15.83; H146 11.94 7.81 16.71", "the saddle": "Ge11 8.27 7.82 15.71; Ge12 10.87 7.73 15.02; Ge23 7.81 5.92 14.18; Ge24 11.47 5.56 14.12; Si27 7.86 9.58 14.06; Ge28 11.46 9.83 13.99; H145 10.06 7.84 16.59; H146 11.15 7.84 16.69", "the path's end": "Ge11 8.23 7.83 15.78; Ge12 10.60 7.70 14.95; Ge23 7.78 5.95 14.20; Ge24 11.51 5.61 14.17; Si27 7.83 9.55 14.06; Ge28 11.47 9.73 14.00; H145 11.52 8.21 17.63; H146 12.20 8.19 17.32"}, "notes_on_the_results": {"doubts": ["As relaxed, the path's start differs from the surface as it was built and described: it has lost 1 Ge–Ge bond.", "The path's start lies 0.83 eV above the surface before the step. No path up to it was converged, so a higher saddle may lie there.", "By the path's start, Ge11–Ge12 parted too. The equation doesn't show that, and the energies include it."]}, "run_times": ["relaxations with the learned potential PET-MAD and D3(BJ) (146 atoms): 46 s on 8 vCPUs (AMD EPYC).", "r²SCAN+rVV10 relaxation in our DFT code, with the learned potential PET-MAD choosing the steps, 6 runs (144 to 146 atoms): 71 to 175 s each on 16 vCPUs (AMD EPYC, Intel Xeon).", "r²SCAN+rVV10 single point in our DFT code, with a search for lower electronic states, 10 runs (144 to 146 atoms): 228 to 1,200 s each on 16 vCPUs (AMD EPYC, Intel Xeon).", "search for the step's paths with the learned potential PET-MAD and D3(BJ) (146 atoms): 1,313 s on 16 vCPUs (AMD EPYC).", "r²SCAN+rVV10 search for saddles and their ends in our DFT code, with the learned potential PET-MAD choosing the steps (146 atoms): 1,478 s on 16 vCPUs (AMD EPYC).", "r²SCAN+rVV10 relaxation of a molecule in our DFT code, with the learned potential PET-MAD choosing the steps (2 atoms): 41 s on 8 vCPUs (Intel Xeon).", "r²SCAN+rVV10 single point of a molecule in our DFT code, with a search for lower electronic states (2 atoms): 23 s on 8 vCPUs (Intel Xeon).", "rev-vdW-DF2 single point of a molecule in our DFT code, with a search for lower electronic states (2 atoms): 11 s on 8 vCPUs (Intel Xeon).", "RPBE single point of a molecule in our DFT code, with a search for lower electronic states (2 atoms): 6 s on 8 vCPUs (Intel Xeon).", "HSE06-D3(BJ) single point of a molecule in our DFT code, with a search for lower electronic states (2 atoms): 10 s on 8 vCPUs (Intel Xeon).", "rev-vdW-DF2 single point in our DFT code, with a search for lower electronic states (146 atoms): 120 s on 16 vCPUs (AMD EPYC).", "RPBE single point in our DFT code, with a search for lower electronic states (146 atoms): 130 s on 16 vCPUs (AMD EPYC).", "HSE06-D3(BJ) single point in our DFT code, with a search for lower electronic states (146 atoms): 29 s on one H200.", "rev-vdW-DF2 single points on 3 structures in our DFT code, with a search for lower electronic states (146 atoms): 347 s on 16 vCPUs (AMD EPYC).", "RPBE single points on 3 structures in our DFT code, with a search for lower electronic states (146 atoms): 360 s on 16 vCPUs (Intel Xeon).", "HSE06-D3(BJ) single points on 3 structures in our DFT code, with a search for lower electronic states (146 atoms): 4,431 s on 16 vCPUs (AMD EPYC).", "r²SCAN+rVV10 force constants by finite differences in our DFT code, 4 runs (144 to 146 atoms): 680 to 1,282 s each on 16 vCPUs (AMD EPYC, Intel Xeon).", "r²SCAN+rVV10 force constants by finite differences in our DFT code (2 atoms): 31 s on 8 vCPUs (Intel Xeon)."]}